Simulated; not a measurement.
{"formula": "Ba2SrWO6", "space_group": "C2/m", "property": "band gap under pressure", "method": {"name": "r²SCAN, from cells of slightly less and more volume with the shape and atoms relaxed, at 0 K", "program": "dft", "known_error": "In our tests of r²SCAN on nine mostly stiff crystals without moments, the gap's dE/d ln V was on average 1.0 eV from the measured one and its dE/dP 7 meV per GPa, though a soft crystal's error per GPa can be many times that."}, "notes": ["The slopes leave out spin–orbit coupling, which can change them.", "The remaining notes are on the crystal's structure and ground state.", "In a wide-gap oxide of Ti, V, Nb, Ta, Mo or W, the gap in r²SCAN is typically 0 to 15% below the measured edge of absorption, by our tests."], "structure": {"cell": {"a": 10.444, "b": 6.036, "c": 6.138, "beta": 125.03}, "sites": [["Ba", "4i", 0.2477, 0, 0.7409], ["Sr", "2a", 0, 0, 0], ["W", "2d", 0, 0.5, 0.5], ["O", "4i", 0.2815, 0, 0.2089], ["O", "8j", 0.0404, 0.2749, 0.3233]], "relaxed_in": "r²SCAN", "starting_structure": "a calculated one from the Materials Project"}, "values": {"gap_slope_with_pressure_meV_per_GPa": 11.8, "gap_slope_with_log_volume_eV": -1.33, "least_direct_gap_slope_with_log_volume_eV": -1.96, "hydrostatic_bulk_modulus_GPa": 113}, "ground_state": {"method": "r²SCAN", "program": "dft", "energy_above_hull_meV_per_atom": 0, "band_gap_eV": 3.32, "band_gap_with_spin_orbit_eV": 3.3, "magnetic_order": "none"}, "notes_on_the_results": {"notes": ["With 2% less and more volume (steps of 0.02 in ln V), and the shape and atoms relaxed, the pressure changes by +2.37 and −2.15 GPa, which is a bulk modulus of 113 GPa. Each 1% of volume changes a by 0.32%, b by 0.36% and c by 0.26%, and the angles too.", "The r²SCAN gap changes by +26 meV when squeezed and by −27 meV when stretched, so dE/d ln V is −1.33 eV and dE/dP is 11.8 meV per GPa.", "The least direct gap changes by +39 meV when squeezed and by −39 meV when stretched, so its dE/d ln V is −1.96 eV and its dE/dP is 17.4 meV per GPa."]}, "run_times": {"this_property": ["r²SCAN relaxation in a fixed cell, 7 runs (10 atoms, 6×6×6 k-mesh): from 7 s (1 step) to 13 s (4 steps) on 16 vCPUs (AMD EPYC), summing to 72 s.", "r²SCAN single point with band energies, 3 runs (10 atoms, bands at 73 k-points): from 8 s to 17 s (both of those: 4×4×4 k-mesh) on 4 vCPUs (AMD EPYC), summing to 39 s.", "Together these used 22 vCPU-minutes."]}}